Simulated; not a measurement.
{"formula": "PdAu5Zn8", "space_group": "I-4", "property": "orbital make-up of the electronic states", "method": {"name": "r²SCAN, with Löwdin's projections of the states", "program": "our DFT code", "known_error": "In our tests on 61 crystals, our DFT code and VASP agreed within 0.05 eV on a centre and 1 point on a share nine times in ten, but another choice of orbitals often changes a share by 10 to 60% of itself, and typically moves a centre by 0.1 eV, or by 0.3 for an early metal's d and 0.7 for a metal's p."}, "notes": ["Our DFT code projects the states on free atoms' orbitals, made orthogonal by Löwdin's method, and our own script averages over energy, so counts and shares are approximate.", "A shell's centre is the mean energy of the middle 80% of its filled states, over all its element's atoms, and its marks are the means around their 10% and 90% points. Its count includes its share of the bonds, so a formally empty shell has one too.", "In our tests against measurement (in arXiv:1505.05245 and arXiv:2007.11150), r²SCAN put the d states of Zn and Cd 1.6 to 3.2 eV too high.", "Energies are from the Fermi level, and states are counted down to −12 eV, or −17 for Zn 3d. A shell may have gaps between its marks, so its centre is a mean and needn't be a level. Weight in a distant band can pull a mark far out, and the centre too.", "Densities of states are of both spins, and are converged to about 5%, except beside narrow peaks and in dips. Those at the Fermi level are averaged over about 0.1 eV, so beside a steep edge they take in its tail.", "These states are calculated without spin–orbit coupling, which would split Au 5d."], "caution": "Some of these results are doubtful; see the notes after them.", "structure": {"cell": {"a": 7.703, "c": 7.621}, "sites": [["Pd", "2a", 0, 0, 0], ["Au", "2c", 0, 0.5, 0.25], ["Au", "8g", 0.1202, 0.269, 0.6355], ["Zn", "8g", 0.0719, 0.1623, 0.3023], ["Zn", "8g", 0.0928, 0.3215, 0.9742]], "relaxed_in": "r²SCAN", "starting_structure": "a calculated one from the Alexandria database"}, "values": {"filled_shells": {"Pd 4d": {"electrons_per_atom": 9.6, "centre_eV": -3.21, "lower_mark_eV": -5.1, "upper_mark_eV": -2.2}, "Au 5d": {"electrons_per_atom": 9.8, "centre_eV": -5.17, "lower_mark_eV": -7.2, "upper_mark_eV": -4.0}, "Zn 3d": {"electrons_per_atom": 10.0, "centre_eV": -7.79, "lower_mark_eV": -8.2, "upper_mark_eV": -6.9}}, "states_at_the_fermi_level_per_eV_per_atom": 0.29, "mean_states_per_eV_per_atom_in_ranges_from_the_fermi_level": {"−1.5 to 0 eV": 0.25, "−0.3 to 0 eV": 0.3, "0 to 0.3 eV": 0.27, "0 to 1.5 eV": 0.31}, "shares_at_the_fermi_level_percent": {"Au 5d": 7, "Pd 4d": 4, "Zn 3d": 2, "the rest": 88}, "states_at_the_fermi_level_per_eV_per_atom_of_its_element": {"Pd 4d": 0.15, "Au 5d": 0.056, "Zn 3d": 0.008}}, "ground_state": {"method": "r²SCAN", "program": "our DFT code", "energy_above_hull_meV_per_atom": 84, "magnetic_order": "none"}, "notes_on_the_results": {"notes": ["Within 1.5 eV of the Fermi level the density of states, per eV and atom and averaged over about 0.1 eV, is highest (0.41) at +1.00 eV. Within 1.5 eV of the Fermi level it is lowest (0.21) at the upper end of that range.", "The rest of the states lies in shells that aren't named, such as most elements' outer s, or in no orbital, as between the atoms. At the Fermi level it is so large that the named shells are a poor description. Most metals' empty p shells aren't projected on, so their neighbours' counts and shares take in part of that weight."]}, "run_times": {"this_property": ["Our DFT code, r²SCAN single point with density of states (14 atoms, 7×7×7 k-mesh, 12×12×12 k-mesh for the density of states): 81 s on 16 vCPUs (Intel Xeon)."]}}